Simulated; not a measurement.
{"material": "monolayer GaSe on Ir(100)", "family": "contacts to monolayer semiconductors", "design": {"channel": "GaSe", "contact": "Ir", "face": "(100)"}, "system": "monolayer GaSe on Ir(100)", "channel": "GaSe", "contact": "Ir", "contact_structure": "fcc", "contact_face": "(100)", "method": "One unstrained sheet on a slab of the contact, relaxed in r²SCAN+rVV10 by our DFT code, with 0.1 eV of Gaussian smearing, from a structure that the learned potential PET-MAD had chosen and relaxed. The free sheet's HSE06 band edges, with spin–orbit shifts from r²SCAN in VASP, are placed by the electrostatic potential at the sheet's innermost atoms. The values are the cells' weighted mean.", "check_against_measurements": {"summary": "Against published spectra of 18 monolayers on clean conductors (such as those of Bruix et al.), hole barriers were 0.20 eV off (root mean square, and 0.64 at worst), and the change from one channel to another 0.13 eV off, while three monolayer transistors' electron barriers (Xing et al. and Liu et al.) were 0.16 to 0.63 eV under the calculated ones. The change from one contact to another is much less sure: in those spectra it was 0.23 eV off, no better than predicting no change (0.20), and in devices, mostly of thicker flakes that were calculated as one sheet, it was 0.34 eV off against 0.42, a gain that rests on one laboratory's series, with only 5 of 14 large calculated changes measured at half their size or more. One more measured contact gave no result, as its relaxation didn't settle. A later comparison, with one spectrum each of MoSSe, WSSe, PtTe₂, phosphorene, arsenene and PbI₂ (such as that of Sakano et al.), was worse: their hole barriers were 0.38 eV off (0.73 for phosphorene), and a change of channel 0.41 eV, against 0.73 for predicting none. Beyond those, only the dichalcogenides of Mo and W, PtSe₂, InSe and GaSe were compared. The other properties, the metallic compounds and most of the other contacts weren't.", "properties": {"electron barrier": {"bar": "missed, with an error of 0.23 eV in a change of contact in spectra, against 0.20 for predicting no change, though it met the bar in devices and, over all the spectra, for a change of channel", "least_change_taken_as_resolved": "0.45 eV"}, "hole barrier": {"bar": "missed, with an error of 0.23 eV in a change of contact in spectra, against 0.20 for predicting no change, though it met the bar in devices and, over all the spectra, for a change of channel", "least_change_taken_as_resolved": "0.45 eV"}}, "failed": {"a barrier's change between two contacts, against spectra": "an error in a change of 0.23 eV, against a bar of 0.40 and 0.20 for predicting no change, though it beat that against devices"}}, "limits": "This is an ideal, clean and static contact to an undoped sheet, unlike a metal that is evaporated straight onto one. The free sheet's edges are moved rigidly, which leaves out the contact's screening of the gap and the mixing of their states. Barriers read from transistors can be far lower. Only pure Fe, Co and Ni have spin, and no charge density wave is looked for, though a contact's free top layer can relax into one. The sheet can shift one thin slab's work function by up to about 0.3 eV.", "caution": "Some of these results are doubtful; see the notes after them.", "definitions": "The electron barrier is the sheet's conduction edge less the Fermi level, and the hole barrier the Fermi level less its valence edge. The spacing is between the two facing planes of atoms. The work of separation parts the two without letting either relax.", "free_sheet": {"structure": "GaSe type", "lattice_A": [3.75, 3.75], "ionisation_energy_eV": 6.312, "electron_affinity_eV": 3.324}, "values": {"electron_barrier_eV": 1.065, "hole_barrier_eV": 1.923, "work_function_of_slab_underside_eV": 5.744, "vacuum_level_change_on_adding_sheet_eV": -1.346, "rigid_work_of_separation_J_per_m2": 1.188, "spacing_between_outer_planes_A": 2.327}, "cells": [{"contact_thickness": "5 planes", "contact_strains": [0.0167, -0.0217], "area_A2": 36.54, "weight": 0.5, "values": {"electron_barrier_eV": 1.055, "hole_barrier_eV": 1.933, "work_function_of_slab_underside_eV": 5.755, "vacuum_level_change_on_adding_sheet_eV": -1.368, "rigid_work_of_separation_J_per_m2": 1.175, "spacing_between_outer_planes_A": 2.342}, "largest_force_eV_per_A": 0.01, "structure_from_learned_potential": {"cell_A": [[3.75, 0.0, 0.0], [-1.875, 9.743, 0.0], [0.0, 0.0, 28.847]], "symbols": ["Ga", "Ga", "Se", "Se", "Ga", "Ga", "Se", "Se", "Ga", "Ga", "Se", "Se", "Ir", "Ir", "Ir", "Ir", "Ir", "Ir", "Ir", "Ir", "Ir", "Ir", "Ir", "Ir", "Ir", "Ir", "Ir", "Ir", "Ir", "Ir", "Ir", "Ir", "Ir", "Ir", "Ir", "Ir", "Ir"], "positions_A": [[0.926, 6.624, 20.657], [0.832, 6.636, 18.186], [0.975, 8.778, 21.847], [0.958, 8.764, 16.889], [2.852, 9.837, 20.65], [2.865, 9.8, 18.176], [2.889, 12.023, 21.793], [3.007, 11.977, 16.996], [1.02, 13.115, 20.63], [1.079, 13.104, 18.162], [0.934, 15.269, 21.819], [0.8, 15.274, 16.993], [1.879, 1.951, 14.631], [0.001, 0.007, 14.584], [1.876, 5.848, 14.626], [0.006, 3.903, 14.551], [-0.008, 7.793, 14.579], [0.0, 1.949, 12.734], [1.875, 0.0, 12.734], [0.0, 5.846, 12.734], [1.875, 3.897, 12.734], [1.875, 7.795, 12.734], [1.875, 1.949, 10.785], [0.0, 0.0, 10.785], [1.875, 5.846, 10.785], [0.0, 3.897, 10.785], [0.0, 7.795, 10.785], [0.0, 1.949, 8.832], [1.875, 0.0, 8.832], [0.0, 5.846, 8.832], [1.875, 3.897, 8.832], [1.875, 7.795, 8.832], [1.875, 1.949, 7.0], [0.0, 0.0, 7.0], [1.875, 5.846, 7.0], [0.0, 3.897, 7.0], [0.0, 7.795, 7.0]]}, "structure_after_dft": {"cell_A": [[3.75, 0.0, 0.0], [-1.875, 9.743, 0.0], [0.0, 0.0, 28.847]], "symbols": ["Ga", "Ga", "Se", "Se", "Ga", "Ga", "Se", "Se", "Ga", "Ga", "Se", "Se", "Ir", "Ir", "Ir", "Ir", "Ir", "Ir", "Ir", "Ir", "Ir", "Ir", "Ir", "Ir", "Ir", "Ir", "Ir", "Ir", "Ir", "Ir", "Ir", "Ir", "Ir", "Ir", "Ir", "Ir", "Ir"], "positions_A": [[0.93, 6.603, 20.616], [0.874, 6.646, 18.164], [0.993, 8.76, 21.789], [0.94, 8.775, 16.852], [2.872, 9.823, 20.607], [2.849, 9.812, 18.152], [2.87, 12.002, 21.752], [2.943, 11.998, 16.957], [1.0, 13.092, 20.6], [1.013, 13.108, 18.151], [0.938, 15.251, 21.769], [0.837, 15.282, 16.954], [1.889, 1.949, 14.607], [0.009, 0.008, 14.57], [1.867, 5.844, 14.606], [0.004, 3.901, 14.54], [-0.018, 7.789, 14.573], [0.0, 1.949, 12.738], [1.875, 0.0, 12.738], [0.0, 5.846, 12.738], [1.875, 3.897, 12.738], [1.875, 7.795, 12.738], [1.875, 1.949, 10.802], [0.0, 0.0, 10.802], [1.875, 5.846, 10.802], [0.0, 3.897, 10.802], [0.0, 7.795, 10.802], [0.0, 1.949, 8.848], [1.875, 0.0, 8.848], [0.0, 5.846, 8.848], [1.875, 3.897, 8.848], [1.875, 7.795, 8.848], [1.875, 1.949, 7.035], [0.0, 0.0, 7.035], [1.875, 5.846, 7.035], [0.0, 3.897, 7.035], [0.0, 7.795, 7.035]]}}, {"contact_thickness": "6 planes", "contact_strains": [0.0167, -0.0217], "area_A2": 36.54, "weight": 0.5, "values": {"electron_barrier_eV": 1.075, "hole_barrier_eV": 1.913, "work_function_of_slab_underside_eV": 5.733, "vacuum_level_change_on_adding_sheet_eV": -1.325, "rigid_work_of_separation_J_per_m2": 1.202, "spacing_between_outer_planes_A": 2.312}, "largest_force_eV_per_A": 0.018, "structure_from_learned_potential": {"cell_A": [[3.75, 0.0, 0.0], [-1.875, 9.743, 0.0], [0.0, 0.0, 30.805]], "symbols": ["Ga", "Ga", "Se", "Se", "Ga", "Ga", "Se", "Se", "Ga", "Ga", "Se", "Se", "Ir", "Ir", "Ir", "Ir", "Ir", "Ir", "Ir", "Ir", "Ir", "Ir", "Ir", "Ir", "Ir", "Ir", "Ir", "Ir", "Ir", "Ir", "Ir", "Ir", "Ir", "Ir", "Ir", "Ir", "Ir", "Ir", "Ir", "Ir", "Ir", "Ir"], "positions_A": [[2.993, -0.27, 22.571], [3.026, -0.299, 20.097], [2.918, 1.905, 23.724], [2.768, 1.873, 18.918], [4.784, 3.009, 22.567], [4.693, 2.999, 20.093], [4.866, 5.141, 23.805], [4.949, 5.174, 18.915], [2.996, 6.225, 22.639], [3.07, 6.195, 20.184], [2.991, 8.412, 23.767], [3.08, 8.32, 18.924], [1.876, 1.95, 16.563], [0.003, 0.009, 16.485], [1.876, 5.846, 16.557], [-0.007, 3.897, 16.488], [0.006, 7.8, 16.563], [0.0, 1.949, 14.668], [1.875, 0.0, 14.668], [0.0, 5.846, 14.668], [1.875, 3.897, 14.668], [1.875, 7.795, 14.668], [1.875, 1.949, 12.733], [0.0, 0.0, 12.733], [1.875, 5.846, 12.733], [0.0, 3.897, 12.733], [0.0, 7.795, 12.733], [0.0, 1.949, 10.775], [1.875, 0.0, 10.775], [0.0, 5.846, 10.775], [1.875, 3.897, 10.775], [1.875, 7.795, 10.775], [1.875, 1.949, 8.835], [0.0, 0.0, 8.835], [1.875, 5.846, 8.835], [0.0, 3.897, 8.835], [0.0, 7.795, 8.835], [0.0, 1.949, 7.0], [1.875, 0.0, 7.0], [0.0, 5.846, 7.0], [1.875, 3.897, 7.0], [1.875, 7.795, 7.0]]}, "structure_after_dft": {"cell_A": [[3.75, 0.0, 0.0], [-1.875, 9.743, 0.0], [0.0, 0.0, 30.805]], "symbols": ["Ga", "Ga", "Se", "Se", "Ga", "Ga", "Se", "Se", "Ga", "Ga", "Se", "Se", "Ir", "Ir", "Ir", "Ir", "Ir", "Ir", "Ir", "Ir", "Ir", "Ir", "Ir", "Ir", "Ir", "Ir", "Ir", "Ir", "Ir", "Ir", "Ir", "Ir", "Ir", "Ir", "Ir", "Ir", "Ir", "Ir", "Ir", "Ir", "Ir", "Ir"], "positions_A": [[2.663, -0.331, 22.536], [2.686, -0.333, 20.087], [2.632, 1.836, 23.702], [2.539, 1.863, 18.934], [4.5, 2.927, 22.549], [4.455, 2.985, 20.104], [4.565, 5.099, 23.685], [4.566, 5.094, 18.77], [2.696, 6.165, 22.499], [2.702, 6.189, 20.03], [2.662, 8.324, 23.687], [2.746, 8.379, 18.794], [1.872, 1.945, 16.56], [-0.002, 0.001, 16.499], [1.883, 5.857, 16.51], [-0.017, 3.898, 16.509], [0.013, 7.784, 16.524], [0.0, 1.949, 14.672], [1.875, 0.0, 14.672], [0.0, 5.846, 14.672], [1.875, 3.897, 14.672], [1.875, 7.795, 14.672], [1.875, 1.949, 12.745], [0.0, 0.0, 12.745], [1.875, 5.846, 12.745], [0.0, 3.897, 12.745], [0.0, 7.795, 12.745], [0.0, 1.949, 10.813], [1.875, 0.0, 10.813], [0.0, 5.846, 10.813], [1.875, 3.897, 10.813], [1.875, 7.795, 10.813], [1.875, 1.949, 8.878], [0.0, 0.0, 8.878], [1.875, 5.846, 8.878], [0.0, 3.897, 8.878], [0.0, 7.795, 8.878], [0.0, 1.949, 7.058], [1.875, 0.0, 7.058], [0.0, 5.846, 7.058], [1.875, 3.897, 7.058], [1.875, 7.795, 7.058]]}}], "notes_on_the_results": {"notes": ["the sheet is chemically bound, by over 1 J/m², so mixed states may lie in its gap, and the barriers only say where the free sheet's edges would lie"]}, "run_times": ["starting structure from the learned potential PET-MAD, 2 runs (37 to 42 atoms): 27 to 29 s each on 16 vCPUs (Intel Xeon).", "r²SCAN+rVV10 relaxation in our DFT code, 2 runs (37 to 42 atoms): 107 to 263 s each on 16 vCPUs (AMD EPYC).", "r²SCAN+rVV10 single point in our DFT code, 2 runs (37 to 42 atoms): 101 to 131 s each on 16 vCPUs (AMD EPYC).", "r²SCAN+rVV10 single points on the whole and its two parts in our DFT code, 2 runs (37 to 42 atoms): 83 to 94 s each on 16 vCPUs (AMD EPYC)."]}